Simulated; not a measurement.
{"formula": "NaInW2O8", "space_group": "P2/c", "property": "large polarons", "method": {"name": "r²SCAN, by Fröhlich's model and Feynman's solution of it, from the band masses, the Born charges and the vibrations at Γ", "program": "dft", "known_error": "In our tests on six simple semiconductors and halides, the electrons' coupling lay within 20% of the value that follows from measurements in five (listed by Devreese, arXiv:cond-mat/0004497) and was half of it in CuCl (whose measured phonon we took from memory), and holes, edges of d or f bands and compounds of Pb, Bi or Po weren't tested."}, "notes": ["Spin–orbit coupling is left out. Where an edge is made of the levels of In or W, other than s levels, it can change that carrier's mass severalfold, and the other values change with the mass.", "Masses are in electron masses, at the polar phonons' energy from each band edge, and α is the Fröhlich coupling. The model leaves out short-range forces, which can trap a carrier whatever its α.", "Here k is in the reciprocal vectors of the cell that is given.", "The remaining notes are on the crystal's structure and ground state.", "In a wide-gap oxide of Ti, V, Nb, Ta, Mo or W, the gap in r²SCAN is typically 0 to 15% below the measured edge of absorption, by our tests."], "values": {"electron_frohlich_coupling": null, "electron_polaron_binding_meV": null, "electron_polaron_mass_m_e": null, "hole_frohlich_coupling": 5.27, "hole_polaron_binding_meV": 369, "hole_polaron_mass_m_e": null, "mean_longitudinal_polar_phonon_meV": 66}, "structure": {"cell": {"a": 10.077, "b": 5.835, "c": 5.037, "beta": 90.96}, "sites": [["Na", "2e", 0, 0.1829, 0.25], ["In", "2f", 0.5, 0.1859, 0.25], ["W", "4g", 0.2545, 0.3213, 0.7529], ["O", "4g", 0.1405, 0.1298, 0.621], ["O", "4g", 0.1652, 0.4063, 0.059], ["O", "4g", 0.3663, 0.3949, 0.4506], ["O", "4g", 0.3823, 0.1237, 0.8959]], "relaxed_in": "r²SCAN", "starting_structure": "a measured one from the Crystallography Open Database"}, "ground_state": {"method": "r²SCAN", "program": "dft", "energy_above_hull_meV_per_atom": 0, "magnetic_order": "none"}, "notes_on_the_results": {"notes": ["ε∞ is 4.00 and ε₀ is 11.8, and 1/ε∞ − 1/ε₀, as a mean over directions, is 0.164. The longitudinal polar modes that screen most lie between 34 and 101 meV. One mean stands for them only roughly.", "Electrons, at the zone-boundary point k = (0, 0.5, 0): the conductivity mass is 7.2, and α uses ⟨√m⟩² = 11. Summed over the polar modes, α is 7.90, and with a mean phonon of 66 meV the length √(ħ/2mω) is 2.3 Å. The polaron is bound by 631 meV, and its mass is 610. With the band's anisotropy, the coupling adds to the polaron's mass, to first order, as α = 13.28 would in a round band. By direction and band, the masses run from about 2.1 to 69 or more, so one mass stands for them only roughly. The polaron's binding and mass are unsure, since so strongly coupled a carrier may well trap itself and hop, which a large polaron's model doesn't describe. Many carriers would lie further from the edge than the band was followed, so the conductivity mass and the polaron's mass are rough. None of these numbers for the electrons counts as a value, since in r²SCAN another valley at a point near k = (0.48, 0, 0.28), or a flat stretch of the band, lies within 0.05 eV of their edge, and the model leaves that out.", "Holes, at a point near k = (0.38, 0, −0.28): the conductivity mass is 4.3, and α uses ⟨√m⟩² = 4.5. Summed over the polar modes, α is 5.27, and with a mean phonon of 65 meV the length √(ħ/2mω) is 3.6 Å. The polaron is bound by 369 meV, and its mass is 28. With the band's anisotropy, the coupling adds to the polaron's mass, to first order, as α = 6.84 would in a round band. By direction and band, the masses run from about 1.6 to 15 or more, so one mass stands for them only roughly. The polaron's mass counts as no value, since at so strong a coupling it rises steeply with any error in α, and the carrier may trap itself.", "Each band within 0.12 eV of an edge is calculated out to 0.4 Å⁻¹ from it, and interpolated smoothly between the calculated directions. The conductivity mass is from the carriers' mean squared speed in those bands, by Boltzmann's weights. Their kT is set to two fifths of the phonons' energy, so that a parabolic band's current would be carried at that energy.", "For the coupling and the range of masses, a band is taken as a parabola in each direction, which understates α and the polaron's mass where it flattens further out. Where it doesn't reach the phonons' energy, the parabola is fitted where it comes nearest to that, and is rough. In the coupling, a split-off band counts by its Boltzmann factor at 300 K, or is left out if it's over 0.04 eV away and flat in some direction. A polaron's mass is the conductivity mass times the factor that Feynman's whole solution gives for the ellipsoid that best fits its band."]}, "run_times": {"this_property": ["r²SCAN DFPT Γ-point phonons, permittivity and Born charges with their ground state (24 atoms, 36 k-points, further k-points of its own for the field's response): 63 s on 16 vCPUs (AMD EPYC).", "r²SCAN single point with band energies, 4 runs (24 atoms, 36 k-points): from 6 s (bands at 20 k-points) to 19 s (bands at 197 k-points) on 16 vCPUs (AMD EPYC), summing to 46 s.", "r²SCAN single point with band energies, 2 runs (24 atoms, 36 k-points): 14 s (bands at 2 k-points) and 15 s (bands at 1 k-point) on 4 vCPUs (AMD EPYC).", "Together these used 31 vCPU-minutes."]}}